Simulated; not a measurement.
{"step": "SiClI2* → SiI2* + Cl*", "face": "Mo₃Si(110)", "about": "Part of a network of reactions for the thermal atomic layer deposition of Mo3Si on itself. The slab was cut from the crystal at rev-vdW-DF2's lattice (a = 4.891 Å), and is 6.7 Å thick, with its lowest 44% of atoms held and Si outermost. In rev-vdW-DF2 it had the lowest surface energy of 15 endings of 5 low-index faces that aren't polar, each in its smallest cell, at chemical potentials midway between those of the film's equilibria with its two neighbouring solids. In rev-vdW-DF2's tests of this slab with Cl, CO and an adatom, a finer k-mesh than the energies' moved an energy of adsorption by up to 0.008 eV (0.5%), a wider cell (where the site was the same) by 0.005 eV (0.3%), and more held layers by 0.05 eV (3.1%), where the percentages are of those energies' mean size.", "method": "Plane-wave PAW DFT in our DFT code. rev-vdW-DF2 made the structures and vibrations, from starts that learned potentials proposed, and r²SCAN+rVV10, optB88-vdW and RPBE are single points on those structures. optB88-vdW is close kin to rev-vdW-DF2, so their agreement shows little, and RPBE has no dispersion, so it binds large fragments too weakly. A star marks what is adsorbed. Each fragment is alone in its cell on a clean face, where a film that grows is crowded and rough. Energies are electronic, with no zero-point energy unless they say so. The slab is Mo48Si24, with its lowest 32 atoms held, in a cell of 1.35 nm² by 22.5 Å, with a dipole correction. Its k-mesh is 2×2 shifted for structures and 3×3 shifted for energies, which are extrapolated from a Gaussian smearing of 0.2 eV. Each energy had a search for lower electronic states. rev-vdW-DF2's also tested for a magnet, and the other methods have spin only where it found one. Wavenumbers are with the slab held still, so by the reduced mass the stretch of a bond to one of its atoms is too low, by up to about half where that atom is much the lighter. Reactants and products are each at their lowest found, and apart, from runs that aren't among those timed here. Atoms count as bonded within 1.22 times the sum of their covalent radii plus 0.1 Å, and hollows of different stacking aren't told apart.", "search": "The learned potential PET-MAD began 18 scans and 40 guesses with the bonds half made, and refined the lowest, which it also tried at 24 other places. Another learned potential climbed from 32 copies of the lowest tops. DFT tried 2 of the lowest paths, and a lower one may exist. Moves between sites and conformers are taken to be faster than the step. One calculator jumped between all these structures, which is the likely cause of any warning on its trajectory's energy.", "known_errors": ["Against 15 barriers of small molecules on Ru, Rh, Ir and NiAl, derived from measurements (three are those of functionals that match molecular beams, one of them RPBE), the mean absolute error was 0.41 eV (46% of the mean size) in rev-vdW-DF2, 0.50 (55%) in r²SCAN+rVV10, 0.35 (39%) in optB88-vdW and 0.16 (18%) in RPBE. On average rev-vdW-DF2 put the 7 from the gas 0.56 eV (77%) too low, the 5 splittings on the surface 0.29 eV (31%) too low and the 3 recombinations 0.28 eV (22%) too high. In rev-vdW-DF2, 29 differences between them of over 0.2 eV (0.87 on average) were 58% off, and 86% had the right sign. So rev-vdW-DF2 missed our pass mark (0.2 eV and 25%, with differences under 50% off and 85% right in sign). RPBE met it. Trends between faces are barely tested. No measured case had a halogen, a precursor or a large ligand, or was on Mo or a silicide.", "A random 162 steps were searched again on PET-MAD alone, about three times as hard and from another seed. In rev-vdW-DF2 its top was over 0.1 eV lower (about 14% of a typical barrier) in 24, and that much higher in 11. Only 10 of the lower ones were converged saddles that lead to the products, and those were at most 0.5 eV lower.", "As a test of the program alone, VASP made r²SCAN+rVV10 single points on the same structures for 1099 steps of smaller fragments without spin. Its barriers differed from our DFT code's by a mean 0.004 eV (0.6% of their mean size), and by at most 0.03."], "outcome": "The top is a saddle that was converged on DFT's forces, with a negative curvature along its mode. DFT relaxations from its two sides gave the structures before and after it. Those could stop at 0.05 eV/Å, so either may be a shelf and no true minimum.", "top_above_the_reactants_eV": {"rev-vdW-DF2": 0.63, "r²SCAN+rVV10": 0.7, "optB88-vdW": 0.61, "RPBE": 0.62, "range": "0.09 eV, 14% of their mean size (0.09 eV without RPBE)"}, "reaction_energy_eV": {"rev-vdW-DF2": 0.2, "r²SCAN+rVV10": 0.32, "optB88-vdW": 0.23, "RPBE": 0.39, "range": "0.19 eV, 67% of their mean size (0.12 eV without RPBE)", "signs": "agree"}, "rates": {"about": "By transition-state theory, at kT/h over the highest in free energy of the top and the two sides, with no tunnelling, diffusion or count of equivalent paths. Where two fragments meet, a constant is per site, and is to be multiplied by both coverages. The adsorbate's atoms vibrate harmonically on a rigid slab, with imaginary modes and those under 50 cm⁻¹ raised to that, which understates the entropy of what is loosely bound.", "°C": [200, 300, 400], "forward": {"rev-vdW-DF2_zero_point_change_to_the_top_eV": -0.01, "rev-vdW-DF2_prefactor_over_the_top_at_300_°C_per_s": "4.3e+12", "log10_rate_constant_per_s": {"rev-vdW-DF2": [6.0, 7.2, 8.0], "r²SCAN+rVV10": [5.3, 6.6, 7.5], "optB88-vdW": [6.3, 7.4, 8.2], "RPBE": [6.1, 7.3, 8.1], "range": [1.0, 0.8, 0.7], "range_without_RPBE": [1.0, 0.8, 0.7]}}, "backward": {"rev-vdW-DF2_zero_point_change_to_the_top_eV": 0.0, "rev-vdW-DF2_prefactor_over_the_top_at_300_°C_per_s": "2.3e+12", "log10_rate_constant_per_s": {"rev-vdW-DF2": [7.7, 8.5, 9.1], "r²SCAN+rVV10": [8.3, 9.0, 9.5], "optB88-vdW": [8.3, 9.0, 9.5], "RPBE": [9.9, 10.3, 10.6], "range": [2.2, 1.8, 1.5], "range_without_RPBE": [0.6, 0.5, 0.4]}}}, "in_rev-vdW-DF2": {"apart": {"SiClI2*": "Si to 1 Mo; I to 1 Mo (×2)", "Cl*": "Cl to 1 Mo and 1 Si", "SiI2*": "I to 1 Mo (×2); Si to 1 Mo and 1 Si"}, "along_the_path": {"before": {"eV_against_the_top_on_the_structures_mesh": -0.33, "parting_Cl1–Si2_Å": 2.23, "bonded": "Cl to 1 Mo; Si to 1 Mo and 1 Si; I to 1 Mo"}, "top": {"eV_against_the_top_on_the_structures_mesh": 0.0, "parting_Cl1–Si2_Å": 3.1, "bonded": "Cl to 1 Mo; Si to 1 Mo and 1 Si; I to 1 Mo"}, "after": {"eV_against_the_top_on_the_structures_mesh": -0.13, "parting_Cl1–Si2_Å": 4.12, "bonded": "Cl to 1 Mo; Si to 1 Mo and 1 Si; I to 1 Mo"}}, "at_the_top": {"bonds_to_the_slab_Å": {"Cl1–Mo(s)": [2.49], "Si2–Mo(s)": [2.4], "Si2–Si(s)": [2.91], "I3–Mo(s)": [2.98]}, "own_bonds_Å": {"Si2–I3": 2.6, "Si2–I4": 2.47}, "bader_charge_e": -0.58, "bader_charges_e": {"Cl1": -0.59, "Si2": 0.76, "I3": -0.34, "I4": -0.41}, "work_function_eV": {"clean": 4.7, "with_it": 4.88}, "d_band_centre_of_the_bonded_atoms_when_clean_eV": -0.28, "largest_move_of_a_slab_atom_Å": 0.18, "wavenumbers_cm-1": "95i 21 27 44 61 76 84 102 116 230 286 405", "structure_Å": "Cl1 0.00 0.00 2.04; Si2 -3.09 0.03 1.82; I3 -3.48 2.51 2.48; I4 -3.62 -1.27 3.86; Mo(s) 0.20 -0.22 -0.43; Mo(s) -2.95 -0.47 -0.52; Si(s) -5.34 0.38 0.02; Mo(s) -3.79 2.58 -0.49"}}, "run_times": ["a search for a fragment's poses with the learned potential PET-MAD (76 atoms): 474 s on 16 vCPUs (AMD EPYC).", "a search for a step's saddles with the learned potential PET-MAD (76 atoms): 1,487 s on 16 vCPUs (AMD EPYC).", "rev-vdW-DF2 search for a saddle and its ends in our DFT code, with the learned potential PET-MAD choosing the steps, 2 runs (76 atoms): 366 to 548 s each on 16 vCPUs (AMD EPYC).", "rev-vdW-DF2 relaxation of a slab in our DFT code (72 atoms): 31 s on 16 vCPUs (AMD EPYC).", "rev-vdW-DF2 single point on a slab in our DFT code, with a search for lower electronic states, 3 runs (72 to 76 atoms): 19 to 405 s each on 16 vCPUs (AMD EPYC).", "r²SCAN+rVV10 single point on a slab in our DFT code, with a search for lower electronic states, 2 runs (72 to 76 atoms): 95 to 154 s each on 16 vCPUs (AMD EPYC).", "optB88-vdW single point on a slab in our DFT code, with a search for lower electronic states, 2 runs (72 to 76 atoms): 30 to 65 s each on 16 vCPUs (AMD EPYC, Intel Xeon).", "RPBE single point on a slab in our DFT code, with a search for lower electronic states, 2 runs (72 to 76 atoms): 39 to 42 s each on 16 vCPUs (AMD EPYC).", "searches for saddles and their ends with a learned potential, and not DFT (76 atoms): 21 s on one shared H100.", "rev-vdW-DF2 force constants of an adsorbate by finite differences in our DFT code (76 atoms): 426 s on 16 vCPUs (AMD EPYC)."]}